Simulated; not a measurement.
{"formula": "Ba2MgB2S6", "space_group": "R-3m", "property": "elastic stiffness", "method": {"name": "r²SCAN, from the stresses under small strains with the atoms relaxed, at 0 K", "program": "dft", "known_error": "In our tests of r²SCAN on semiconductors and insulators without moments, the bulk modulus was typically 6% from the measured one (167 crystals), and the shear modulus 4%, mostly too high (57)."}, "caution": "Some of these results are doubtful; see the notes after them.", "values": {"bulk_modulus_GPa": null, "shear_modulus_GPa": null, "young_modulus_GPa": null, "poisson_ratio": null, "elastically_stable": null, "elastic_constants_GPa": null, "density_g_per_cm3": 3.43}, "structure": {"cell": {"a": 6.543, "c": 20.086}, "sites": [["Ba", "6c", 0, 0, 0.2274], ["Mg", "3a", 0, 0, 0], ["B", "6c", 0, 0, 0.4139], ["S", "18h", 0.1603, 0.8397, 0.5828]], "relaxed_in": "r²SCAN", "starting_structure": "a calculated one from the Open Quantum Materials Database"}, "ground_state": {"method": "r²SCAN", "program": "dft", "energy_above_hull_meV_per_atom": 73, "magnetic_order": "none"}, "notes_on_the_results": {"notes": ["A strain of about 1% moves atoms by up to 0.74 Å, and that cell ends about 33 meV per atom below the relaxed crystal. So the crystal is unstable, or only a small barrier keeps it from a lower structure, and there are no reliable elastic constants. Atoms of the site S move furthest, one of them roughly along [1−1−1], under the strain ε₁ = −0.3%, ε₂ = −0.7%, ε₆ = −0.9% (x along a and y in the plane of a and b).", "A linear fit to the stresses all the same gives, in GPa, C₁₁ = −27.9, C₁₂ = 97.3, C₁₃ = −8.7, C₃₃ = 55.5, C₄₄ = −5.3, C₁₄ = 66.9 (atoms relaxed under strains of about 1%, x along a and y in the plane of a and b). By those the crystal would be mechanically unstable, but such a fit can't show that it is. These numbers may be far off, and don't count as results.", "That fit includes the lower structure's stress, so its numbers aren't this crystal's.", "The remaining notes are on the crystal's structure and ground state.", "At its size, the gap in r²SCAN is typically 20 to 40% too narrow, by our tests, and can be under half the real one."]}, "run_times": {"this_property": ["r²SCAN relaxation in a fixed cell for the elastic constants, 4 runs (11 atoms, 108 k-points): from 15 s to 34 s (both of those: 9 steps) on 16 vCPUs (Intel Xeon), summing to 1.7 min."]}}